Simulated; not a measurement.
{"formula": "Rb2K3AgP2", "space_group": "P6_3/mmc", "property": "effective masses", "method": {"name": "r²SCAN+rVV10 without spin–orbit coupling or phonons, as the bare bands' conductivity masses, averaged over each edge's carriers at 300 K", "program": "The DFT code and BoltzTraP2 26.3.1", "known_error": "We have no test on bands as narrow as its holes', whose masses depend strongly on the functional, and whose real carriers often hop as small polarons, while in our tests the electrons' masses of 12 semiconductors were 8% off HSE06's."}, "notes": ["A carrier's mass is the harmonic mean over directions.", "The distance to the next band is the least at one k-point, among the states within 0.1 eV of the edge."], "caution": "The crystal's structure or ground state is in some doubt; see the notes after the results.", "structure": {"cell": {"a": 5.787, "c": 18.66}, "sites": [["Rb", "4e", 0, 0, 0.1419], ["K", "2c", "1/3", "2/3", 0.25], ["K", "4f", "1/3", "2/3", 0.0495], ["Ag", "2d", "1/3", "2/3", 0.75], ["P", "4f", "1/3", "2/3", 0.6209]], "relaxed_in": "r²SCAN+rVV10", "starting_structure": "a calculated one, made by putting other elements into a structure from the Materials Project or the Crystallography Open Database and relaxing it with the learned potential PET-OMat"}, "values": {"electron_mass_mₑ": 0.28, "electron_masses_by_direction_mₑ": {"in the ab plane": 0.34, "along c": 0.2}, "electron_density_of_states_mass_mₑ": 0.28, "effective_density_of_conduction_states_at_300_K_per_cm3": 3.8e+18, "conduction_bottom_at": "Γ", "distance_to_the_next_conduction_band_eV": 0.8, "hole_mass_mₑ": 3.2, "hole_masses_by_direction_mₑ": {"in the ab plane": 2.2, "along c": 25}, "hole_density_of_states_mass_mₑ": 8.7, "effective_density_of_valence_states_at_300_K_per_cm3": 6.5e+20, "valence_top_at": "M", "distance_to_the_next_valence_band_eV": 0.0}, "ground_state": {"method": "r²SCAN+rVV10", "program": "dft", "energy_above_hull_meV_per_atom": 25, "magnetic_order": "none"}, "notes_on_the_results": {"notes": ["The remaining notes are on the crystal's structure and ground state.", "At its size, the gap in r²SCAN+rVV10 is typically 20 to 40% too narrow, by our tests, and can be under half the real one."]}, "run_times": {"this_property": ["r²SCAN+rVV10 single point with band energies, 5 runs (16 atoms, 54 k-points): from 7 s (bands at 16 k-points) to 1.9 min (bands at 320 k-points) on 16 vCPUs, summing to 3.3 min.", "r²SCAN+rVV10 single point with band energies (16 atoms, 54 k-points, bands at 10 k-points): 36 s on 4 vCPUs (Intel Xeon).", "BoltzTraP2, band interpolation and Boltzmann transport (16 atoms, 6 bands, 106 irreducible k-points): 13 s on 4 vCPUs (AMD EPYC).", "Together these used 57 vCPU-minutes."]}}